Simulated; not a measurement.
{"formula": "HfTiAsP", "space_group": "P-3m1", "property": "Bader charges", "method": {"name": "r²SCAN, with Bader's analysis of the density", "program": "our DFT code", "known_error": "In our tests on over 100 crystals, our DFT code's and VASP's mean charges of an element differed by 0.01 e in the median, and by about 0.3 e at most, in perchlorates, where our DFT code's match a calculation with all the electrons."}, "notes": ["Sites are numbered by element in the order of the structure's list, and are given only where an element's atoms differ by 0.05 e or more.", "A Bader charge is not an oxidation state: in a salt it's usually smaller, and in an alloy it also counts how the atoms share the space.", "Our own script averages the atoms' charges, and gives any maximum of the density on a bond between two like atoms of a non-metal or metalloid to those atoms.", "Electrons between the atoms, as in an electride, count as an atom's unless the density has a maximum there.", "The values leave out spin–orbit coupling."], "structure": {"cell": {"a": 3.641, "c": 12.203}, "sites": [["Hf", "2d", "1/3", "2/3", 0.1185], ["Ti", "2d", "1/3", "2/3", 0.3949], ["As", "2d", "1/3", "2/3", 0.7383], ["P", "1a", 0, 0, 0], ["P", "1b", 0, 0, 0.5]], "relaxed_in": "r²SCAN", "starting_structure": "a calculated one from the Open Quantum Materials Database"}, "values": {"mean_charges_e": {"Hf": 1.72, "Ti": 1.49, "As": -1.41, "P": -1.8}, "charges_of_unlike_sites_e": {"P1": -1.9, "P2": -1.7}, "mean_basin_volumes_Å3": {"Hf": 13.4, "Ti": 10.1, "As": 24.5, "P": 22.0}}, "ground_state": {"method": "r²SCAN", "program": "our DFT code", "energy_above_hull_meV_per_atom": 9, "magnetic_order": "none"}, "run_times": {"this_property": ["Our DFT code, r²SCAN single point with Bader charges (8 atoms, 784 k-points): 45 s on 4 vCPUs (Intel Xeon)."]}}